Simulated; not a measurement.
{"material": "amorphous Si₃N₄", "defect": "N vacancy", "method": "These results are calculated by density functional theory, in the hybrid HSE06 unless a key names another functional. The film is modelled by 6 periodic cells, with no surface, which were chosen from 32 for a low energy, a wide gap and few dangling bonds. First learned NEP potentials quenched them from the melt at about 20 K/ps and a chosen density, with springs against gas molecules, and the learned PET-MAD-S 1.6 annealed those. r²SCAN then aged each by keeping whichever of over 100 local disturbances lowered it, and r²SCAN+rVV10 relaxed it to zero stress. Plain r²SCAN then relaxed its atoms once more. Each site is a random N atom of a cell. The film only relaxes about the defect, and isn't melted or annealed with it. The search can move the defect by a bond or more, and to another place at each charge. Our plane-wave PAW DFT code relaxed each charge at fixed volume and spin, first in r²SCAN (500 eV) from distorted starts and from the neighbouring charges' structures, and then in HSE06 (450 eV) from the best of those, and at some sites also from the bond that two holes make in the cell with nothing added, at Γ. Spin–orbit coupling and zero-point motion are left out. Charged cells have Kumagai and Oba's correction, and vertical levels that of Gake et al., both in our own code, with the film's dielectric constants from perturbation theory in r²SCAN, at Γ in one to three of its cells. A carrier that is trapped away from the defect gets a point charge of its own, even in a neutral cell. Where such a neutral has one pair and no spin, the defect's point charge is shifted by the dipole of the ions' moves. With a distant carrier the correction is rough, and can be off by more than the error stated below.", "known_error": "In our tests, mostly on vacancies, H and main-group guests in oxides and nitrides, a site's thermodynamic level in HSE06 moved by 0.05 eV in VASP at the same structures (root mean square), by 0.2 in a cell four times as large, and by 0.2 with 60% more starts, which moved a mean of six sites by 0.1. Most hardly moved, and a few by 1 eV or more. Those starts moved HSE06's vertical levels by 0.4 eV, and formation energies in both HSE06 and r²SCAN by 0.2, apart from two sites in Si₃N₄. Where we compared them, HSE06's gaps of such cells lay from about 1.5 eV under measured ones (SiO₂ and AlN) to about 1 over (Nb₂O₅), so whether a level near an edge is in a real film's gap isn't settled.", "check_against_measurements": "We found no measured level of an identified defect in an amorphous nitride. In HSE06, eleven vertical levels in amorphous oxides were 0.9 eV from measured absorption, photoemission and detrapping energies (root mean square), which misses our bar of 0.6, though an absorption also has the attraction that these leave out. The error in a change was 1.2 eV, against 2.1 for predicting none. HSE06's thermodynamic levels in two silicate glasses failed against redox potentials in melts: under 80% of pairs were in order, and changes were worse than predicting none. A melt compensates each charge and these cells don't, and the errors follow the defect's charge, by about 1 eV for each unit.", "warnings": ["Some of these results are doubtful; see the notes after them."], "definitions": "A level is the Fermi level at which two relaxed charges are equal in energy, whatever barrier lies between them. A vertical level keeps the atoms of its first charge, and has no attraction between electron and hole. Each method's edges are its own highest filled and lowest empty levels of the same cell with nothing added. They can be tail states, and they and the film's own traps can lie on the miscoordinated atoms that a fast quench leaves. U is the level at which a charge gains an electron less that at which it loses one. It is given only at sites where every carrier is on or beside the defect, so its mean needn't be the difference of the mean levels. A carrier counts as spread if under about half of it lies in a sphere of 15 atoms' volume. So small a cell can't hold a shallow, hydrogen-like state. A state with no unpaired electron is spin-restricted. Each method has its own state of each charge, which is the lowest that it found before any correction, except that one with a spread carrier has to be 0.7 eV lower to count, and one with a carrier trapped elsewhere 0.5 eV. Charges that weren't tried can be lower, as the film itself can trap further carriers. A bond is any contact within 0.45 Å of the covalent radii's sum that no third atom bridges at over 80°. But two cations, or two anions, that have two N or O neighbours in common count as bonded only if they share a filled orbital near the gap. Formation energies have the Fermi level at the method's own valence edge, and exchange atoms with N₂ molecules. They leave out what the glass itself gained, where undoing the defect shows a gain. That as first relaxed is of the vacancy where it was made, with no search. An atom's spin or share is that in its Voronoi cell. Where a state lists contacts between the film's cations, two that have an N or O neighbour in common appear only if they share a filled orbital near the gap. A real bond can be missing from that list.", "charges_tried": ["+3", "+2", "+1", "0", "−1"], "site": "5 of 12", "place_angstrom": [7.15, 2.58, 10.06], "bonds_of_the_N_that_was_there_in_r2scan": "Si at 1.75, Si at 1.77, Si at 1.82 Å", "the_host_cells_atoms_by_number_of_bonds_in_r2scan": {"N": {"3": 62, "4": 2}, "Si": {"4": 46, "5": 2}}, "structure_before_relaxing_made_from_the_r2scan_host": {"lattice_angstrom": [[10.525, -0.231, 0.111], [-0.231, 10.888, -0.115], [0.111, -0.115, 10.634]], "positions_angstrom": {"N1": [6.14, 2.13, 5.63], "N2": [4.15, 8.65, 9.41], "N3": [0.0, 9.87, 6.11], "N4": [9.1, 1.1, 1.69], "N5": [2.66, 4.14, 2.03], "N6": [0.7, 3.73, 5.88], "N7": [0.6, 5.98, 2.21], "N8": [2.1, 9.37, 7.78], "N9": [10.3, 8.04, 4.06], "N10": [5.44, 8.87, 4.57], "N11": [0.12, 5.37, 7.87], "N12": [2.52, 6.54, 8.42], "N13": [10.25, 6.74, 10.46], "N14": [2.95, 8.1, 3.12], "N15": [2.86, 10.4, 5.28], "N16": [4.92, 2.4, 8.09], "N17": [0.61, 7.28, 6.35], "N18": [9.26, -0.08, 9.71], "N19": [9.66, 2.34, 9.97], "N20": [4.09, 3.38, 10.2], "N21": [3.01, 10.22, 1.38], "N22": [3.93, 6.18, 0.25], "N23": [1.98, 7.76, 0.43], "N24": [7.97, 9.68, 3.12], "N25": [8.22, 8.2, 5.68], "N26": [0.35, 0.19, 3.72], "N27": [6.12, 10.61, 1.55], "N28": [1.26, 1.12, 6.49], "N29": [5.15, 4.62, 6.05], "N30": [10.47, 2.83, 3.38], "N31": [7.03, 5.16, 3.85], "N32": [1.1, 1.26, 0.99], "N33": [8.49, 5.02, 9.68], "N34": [3.44, 2.35, 5.84], "N35": [2.41, 1.85, 3.49], "N36": [1.78, 5.57, 4.56], "N37": [8.13, 8.81, 0.47], "N38": [6.83, 9.54, 8.66], "N39": [6.42, 5.4, 0.99], "N40": [5.69, 7.95, 1.97], "N41": [5.95, 7.3, 7.39], "N42": [8.55, 3.98, 1.61], "N43": [3.24, 7.78, 5.89], "N44": [8.38, 3.35, 5.62], "N45": [6.32, 7.19, 10.03], "N46": [8.67, 6.76, 2.26], "N47": [4.72, 10.14, 7.23], "N48": [4.84, 0.74, 3.73], "N49": [4.03, 1.66, 1.36], "N50": [7.44, 1.88, 3.26], "N51": [3.21, 0.65, 9.47], "N52": [7.64, 5.71, 6.67], "N53": [7.04, 10.66, 5.75], "N54": [5.97, 4.81, 8.76], "N55": [2.23, 3.36, 8.13], "N56": [9.67, 5.49, 4.77], "N57": [7.55, 1.21, 7.78], "N58": [4.93, 3.42, 3.47], "N59": [4.44, 6.27, 3.86], "N60": [1.66, 4.91, 10.36], "N61": [8.75, 7.65, 8.43], "N62": [0.15, 9.09, 1.59], "N63": [9.34, 1.27, 5.51], "Si64": [6.0, 5.54, 7.22], "Si65": [1.6, 10.38, 6.49], "Si66": [8.34, 9.19, 9.41], "Si67": [9.95, 9.41, 3.14], "Si68": [3.11, 4.68, 0.42], "Si69": [2.07, 8.8, 1.75], "Si70": [3.39, 1.04, 4.69], "Si71": [2.76, 0.76, 0.57], "Si72": [5.68, 3.25, 9.38], "Si73": [6.94, 5.61, 9.91], "Si74": [6.44, 10.62, 7.35], "Si75": [1.4, 4.75, 3.05], "Si76": [4.68, 0.23, 2.08], "Si77": [8.56, 3.54, 10.53], "Si78": [7.62, 5.35, 2.2], "Si79": [7.73, 0.42, 2.46], "Si80": [8.31, 1.43, 9.26], "Si81": [0.03, 0.45, 5.46], "Si82": [3.52, 10.02, 8.53], "Si83": [10.05, 1.04, 0.24], "Si84": [0.92, 6.4, 0.55], "Si85": [4.72, 7.88, 3.34], "Si86": [3.43, 2.38, 8.95], "Si87": [5.4, 6.75, 0.8], "Si88": [5.9, 2.08, 3.99], "Si89": [7.67, 7.37, 7.05], "Si90": [4.92, 2.91, 6.47], "Si91": [7.75, 1.63, 6.09], "Si92": [7.14, 9.31, 4.81], "Si93": [3.21, 7.25, 9.87], "Si94": [9.61, 6.15, 8.97], "Si95": [9.91, 2.84, 5.18], "Si96": [3.59, 2.8, 2.58], "Si97": [9.41, 7.81, 1.01], "Si98": [4.15, 9.3, 5.74], "Si99": [8.1, 4.95, 5.23], "Si100": [0.47, 5.53, 5.91], "Si101": [5.34, 4.91, 4.3], "Si102": [8.87, 2.61, 2.54], "Si103": [2.08, 7.7, 7.17], "Si104": [0.91, 1.52, 2.78], "Si105": [9.96, 6.51, 3.39], "Si106": [2.89, 6.87, 4.43], "Si107": [6.92, 9.07, 1.65], "Si108": [1.61, 4.97, 8.63], "Si109": [10.02, 8.13, 5.72], "Si110": [5.72, 8.21, 8.82], "Si111": [1.89, 2.71, 6.55]}}, "gap_in_hse06_ev": 4.1, "gap_in_r2scan_ev": 3.12, "levels": [{"charges": "+3/+2", "above_valence_edge_in_hse06_ev": 0.0, "below_conduction_edge_in_hse06_ev": 4.11, "above_valence_edge_in_r2scan_ev": -0.71, "notes_on_hse06": ["Here it lies below the valence edge, so charge +3 is at best metastable.", "Here a carrier lies mainly on the film's atoms beyond the defect's first neighbours at charge +2, in a trap that the film has anyway or that the defect made, or the defect has moved."]}, {"charges": "+2/+1", "above_valence_edge_in_hse06_ev": 0.21, "below_conduction_edge_in_hse06_ev": 3.9, "above_valence_edge_in_r2scan_ev": -0.35, "notes_on_hse06": ["Here a carrier lies mainly on the film's atoms beyond the defect's first neighbours at charge +2, in a trap that the film has anyway or that the defect made, or the defect has moved."]}, {"charges": "+1/0", "above_valence_edge_in_hse06_ev": 2.73, "below_conduction_edge_in_hse06_ev": 1.37, "above_valence_edge_in_r2scan_ev": 1.97}, {"charges": "0/−1", "above_valence_edge_in_hse06_ev": 3.1, "below_conduction_edge_in_hse06_ev": 1.01, "above_valence_edge_in_r2scan_ev": 2.5}], "vertical_levels": [{"from_charge": "+3", "to_charge": "+2", "above_valence_edge_in_hse06_ev": 2.35, "below_conduction_edge_in_hse06_ev": 1.75}, {"from_charge": "0", "to_charge": "+1", "above_valence_edge_in_hse06_ev": 0.76, "below_conduction_edge_in_hse06_ev": 3.35}, {"from_charge": "−1", "to_charge": "0", "above_valence_edge_in_hse06_ev": 2.0, "below_conduction_edge_in_hse06_ev": 2.1}], "u_by_charge_in_hse06_ev": {"0": 0.36}, "neutral_formation_energy_as_first_relaxed_in_hse06_ev": 4.35, "neutral_formation_energy_as_first_relaxed_in_r2scan_ev": 4.45, "states_in_hse06": [{"charge": "+3", "unpaired_electrons": 0, "formation_energy_in_hse06_ev": 0.78, "formation_energy_in_r2scan_ev": 2.84, "correction_included_in_hse06_ev": 1.42, "other_minima": [{"uncorrected_energy_over_this_in_hse06_ev": -0.13, "unpaired_electrons": 0, "carriers": "some trapped elsewhere in the film"}], "unpaired_electrons_tried_in_either_method": [0], "starts": {"HSE06": 2, "r²SCAN": 14}, "largest_force_ev_per_angstrom": 0.024, "relaxed_positions_of_atoms_that_moved_over_0.15_angstrom": {"N4": [8.91, 1.04, 1.52], "N16": [4.73, 2.48, 8.05], "N18": [9.57, -0.21, 9.43], "N19": [9.66, 2.22, 9.78], "N20": [3.86, 3.39, 10.18], "N26": [0.06, 0.24, 3.89], "N30": [10.18, 2.57, 3.53], "N32": [0.96, 1.23, 1.04], "N42": [8.62, 3.87, 1.5], "N57": [7.41, 1.31, 7.98], "N63": [9.43, 1.39, 6.46], "Si72": [5.13, 3.61, 9.16], "Si75": [1.68, 5.09, 3.07], "Si77": [9.1, 3.64, 10.48], "Si80": [9.06, 1.19, 8.43], "Si81": [-0.05, 0.47, 5.65], "Si83": [9.98, 0.91, 0.18], "Si86": [3.24, 2.27, 8.94], "Si91": [7.63, 1.68, 6.21], "Si102": [8.78, 2.48, 2.52], "Si104": [0.75, 1.5, 2.87], "Si106": [2.97, 6.96, 4.52]}}, {"charge": "+2", "unpaired_electrons": 1, "carriers": "some trapped elsewhere in the film", "lowest_of_the_charges_tried_at_fermi_levels": "below 0.21 eV", "formation_energy_in_hse06_ev": 0.78, "formation_energy_in_r2scan_ev": 2.13, "correction_included_in_hse06_ev": 0.57, "N_atoms_that_moved_over_1.2_angstrom_and_may_have_moved_the_defect": 1, "shortest_new_or_shortened_unbridged_contacts_between_the_films_cations": ["Si68–Si86 at 2.58 Å"], "atoms_with_most_spin": [{"atom": "N11", "spin": 0.63, "from_where_the_vacancy_was_made_angstrom": 4.8, "bonds": "Si at 1.77, Si at 1.78, Si at 2.20 Å"}, {"atom": "N17", "spin": 0.28, "from_where_the_vacancy_was_made_angstrom": 6.9, "bonds": "Si at 1.78, Si at 1.79, Si at 1.81 Å"}], "other_minima": [{"uncorrected_energy_over_this_in_hse06_ev": 0.6, "unpaired_electrons": 1, "carriers": "on or beside the defect"}], "unpaired_electrons_tried_in_either_method": [1], "starts": {"HSE06": 4, "r²SCAN": 32}, "largest_force_ev_per_angstrom": 0.046, "relaxed_positions_of_atoms_that_moved_over_0.15_angstrom": {"N19": [9.83, 2.3, 9.98], "N20": [7.35, 2.47, 10.1], "N22": [3.93, 5.98, 0.12], "N45": [6.31, 7.03, 9.98], "N54": [6.21, 4.56, 8.63], "N57": [7.38, 1.45, 7.86], "N63": [9.35, 1.29, 5.68], "Si68": [2.98, 4.49, 0.28], "Si72": [6.38, 2.83, 8.76], "Si73": [6.95, 5.43, 9.91], "Si77": [8.72, 3.5, 10.59], "Si80": [8.49, 1.39, 9.27], "Si86": [3.41, 2.54, 9.13], "Si100": [0.51, 5.51, 5.71]}}, {"charge": "+1", "unpaired_electrons": 0, "carriers": "on or beside the defect", "lowest_of_the_charges_tried_at_fermi_levels": "above 0.21 eV and below 2.73 eV", "formation_energy_in_hse06_ev": 0.98, "formation_energy_in_r2scan_ev": 1.78, "correction_included_in_hse06_ev": 0.14, "N_atoms_that_moved_over_1.2_angstrom_and_may_have_moved_the_defect": 1, "shortest_new_or_shortened_unbridged_contacts_between_the_films_cations": ["Si68–Si86 at 2.59 Å"], "unpaired_electrons_tried_in_either_method": [0, 2], "starts": {"HSE06": 1, "r²SCAN": 31}, "largest_force_ev_per_angstrom": 0.005, "relaxed_positions_of_atoms_that_moved_over_0.15_angstrom": {"N19": [9.82, 2.28, 9.98], "N20": [7.35, 2.45, 10.1], "N22": [3.93, 5.97, 0.11], "N45": [6.31, 7.02, 9.98], "N54": [6.22, 4.55, 8.64], "N57": [7.39, 1.44, 7.86], "N63": [9.35, 1.29, 5.68], "Si68": [2.98, 4.49, 0.28], "Si72": [6.38, 2.83, 8.76], "Si73": [6.96, 5.43, 9.91], "Si77": [8.71, 3.49, 10.58], "Si80": [8.49, 1.37, 9.27], "Si86": [3.41, 2.53, 9.12]}}, {"charge": "0", "unpaired_electrons": 1, "carriers": "on or beside the defect", "lowest_of_the_charges_tried_at_fermi_levels": "above 2.73 eV and below 3.10 eV", "formation_energy_in_hse06_ev": 3.72, "formation_energy_in_r2scan_ev": 3.75, "atoms_with_most_spin": [{"atom": "Si80", "spin": 0.61, "from_where_the_vacancy_was_made_angstrom": 2.9, "bonds": "N at 1.72, N at 1.75, N at 1.81 Å"}], "other_minima": [{"uncorrected_energy_over_this_in_hse06_ev": -0.28, "unpaired_electrons": 1, "carriers": "some trapped elsewhere in the film"}, {"uncorrected_energy_over_this_in_hse06_ev": 0.64, "unpaired_electrons": 1}], "unpaired_electrons_tried_in_either_method": [1], "starts": {"HSE06": 3, "r²SCAN": 30}, "largest_force_ev_per_angstrom": 0.024, "relaxed_positions_of_atoms_that_moved_over_0.15_angstrom": {"N18": [9.59, -0.28, 9.61], "N19": [9.43, 2.19, 9.97], "N42": [8.4, 3.86, 1.5], "Si77": [8.29, 3.42, 10.39], "Si80": [9.16, 1.15, 8.59]}}, {"charge": "−1", "unpaired_electrons": 0, "carriers": "on or beside the defect", "lowest_of_the_charges_tried_at_fermi_levels": "above 3.10 eV", "formation_energy_in_hse06_ev": 6.81, "formation_energy_in_r2scan_ev": 6.25, "correction_included_in_hse06_ev": 0.28, "unpaired_electrons_tried_in_either_method": [0], "starts": {"HSE06": 1, "r²SCAN": 29}, "largest_force_ev_per_angstrom": 0.037, "relaxed_positions_of_atoms_that_moved_over_0.15_angstrom": {"N18": [9.63, -0.3, 9.64], "N19": [9.42, 2.18, 10.01], "N28": [1.36, 1.11, 6.29], "N42": [8.4, 3.87, 1.51], "N63": [9.3, 1.24, 5.34], "Si77": [8.3, 3.4, 10.4], "Si80": [9.36, 1.24, 8.44]}}], "notes_on_the_results": {"warnings": ["In Si₃N₄, in both HSE06 and r²SCAN, a longer search lowered a few sites of defects in place of N by 2 eV or more, as the network rebonded about them, so these formation energies are the least settled."]}}